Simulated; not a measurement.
{"formula": "K2Co2Cl7", "space_group": "P2_1", "property": "Bader charges", "method": {"name": "r²SCAN+U+rVV10 (U = 2.3 eV on Co), with Bader's analysis of the density", "program": "our DFT code", "known_error": "In our tests on over 100 crystals, our DFT code's and VASP's mean charges of an element differed by 0.01 e in the median, and by about 0.3 e at most, in perchlorates, where our DFT code's match a calculation with all the electrons."}, "notes": ["Sites are numbered by element in the order of the structure's list, and are given only where an element's atoms differ by 0.05 e or more.", "A Bader charge is not an oxidation state: in a salt it's usually smaller, and in an alloy it also counts how the atoms share the space.", "Our own script averages the atoms' charges, and gives any maximum of the density on a bond between two like atoms of a non-metal or metalloid to those atoms.", "The remaining notes are on the crystal's structure and ground state.", "A non-collinear magnetic order, of which none was calculated, may be lower.", "In our tests on five chlorides and bromides, the gap in r²SCAN with a U was up to 1.5 eV too narrow.", "r²SCAN+U+rVV10 can choose the wrong magnetic order, or give one to a crystal that really has none."], "structure": {"cell": {"a": 6.16, "b": 14.436, "c": 6.636, "beta": 94.02}, "sites": [["K", "2a", 0.2282, 0, 0.3338], ["K", "2a", 0.2714, 0.7156, 0.663], ["Co", "2a", 0.1081, 0.4688, 0.2009], ["Co", "2a", 0.3909, 0.2431, 0.807], ["Cl", "2a", 0.0685, 0.5974, 0.0123], ["Cl", "2a", 0.2269, 0.2101, 0.5048], ["Cl", "2a", 0.2289, 0.9203, 0.7564], ["Cl", "2a", 0.2411, 0.3489, 0.0157], ["Cl", "2a", 0.2697, 0.5028, 0.5048], ["Cl", "2a", 0.2772, 0.7954, 0.2381], ["Cl", "2a", 0.4434, 0.1143, 0.9927]], "relaxed_in": "r²SCAN+U+rVV10 (U = 2.3 eV on Co)", "starting_structure": "a calculated one from the Alexandria database"}, "values": {"mean_charges_e": {"K": 0.87, "Co": 1.28, "Cl": -0.61}, "charges_of_unlike_sites_e": {"Cl1": -0.48, "Cl2": -0.68, "Cl3": -0.67, "Cl4": -0.65, "Cl5": -0.69, "Cl6": -0.65, "Cl7": -0.49}, "mean_basin_volumes_Å3": {"K": 21.0, "Co": 12.3, "Cl": 32.5}}, "ground_state": {"method": "r²SCAN+U+rVV10", "program": "our DFT code", "energy_above_hull_meV_per_atom": 119, "magnetic_order": "antiferromagnetic"}, "notes_on_the_results": {"notes": ["The remaining notes are on the crystal's structure and ground state.", "The crystal's relaxation began in space group P2_1/c with 22 atoms in the primitive cell, and didn't keep that symmetry."]}, "run_times": {"this_property": ["Our DFT code, r²SCAN+U+rVV10 single point with Bader charges (44 atoms, 96 k-points, spin-polarised): 13 min on 16 vCPUs (Intel Xeon)."]}}